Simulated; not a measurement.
{"formula": "Ag3SiP7", "space_group": "P2_1/m", "property": "band gap under pressure", "method": {"name": "r²SCAN, from cells of slightly less and more volume with the shape and atoms relaxed, at 0 K", "program": "dft", "known_error": "In our tests of r²SCAN on nine mostly stiff crystals without moments, the gap's dE/d ln V was on average 1.0 eV from the measured one and its dE/dP 7 meV per GPa, though a soft crystal's error per GPa can be many times that."}, "caution": "Some of these results are doubtful; see the notes after them.", "structure": {"cell": {"a": 6.213, "b": 10.989, "c": 6.318, "beta": 106.93}, "sites": [["Ag", "2e", 0.0775, 0.25, 0.31], ["Ag", "4f", 0.3046, 0.6161, 0.6961], ["Si", "2e", 0.6932, 0.25, 0.9455], ["P", "2e", 0.3041, 0.25, 0.731], ["P", "4f", 0.1704, 0.0816, 0.8356], ["P", "4f", 0.1992, 0.6031, 0.2779], ["P", "4f", 0.2837, 0.0806, 0.1957]], "relaxed_in": "r²SCAN", "starting_structure": "a guess, made by putting other elements into another crystal's structure, and relaxing or resizing it with learned potentials"}, "values": {"gap_slope_with_pressure_meV_per_GPa": -6.4, "gap_slope_with_log_volume_eV": 0.51, "least_direct_gap_slope_with_log_volume_eV": 0.41, "hydrostatic_bulk_modulus_GPa": 79.8}, "ground_state": {"method": "r²SCAN", "program": "dft", "energy_above_hull_meV_per_atom": 23, "band_gap_eV": 0.6, "magnetic_order": "none"}, "notes_on_the_results": {"notes": ["With 2% less and more volume (steps of 0.02 in ln V), and the shape and atoms relaxed, the pressure changes by +1.68 and −1.51 GPa, which is a bulk modulus of 79.8 GPa. Each 1% of volume changes a by 0.30%, b by 0.33% and c by 0.39%, and the angles too.", "The r²SCAN gap changes by −11 meV when squeezed and by +10 meV when stretched, so dE/d ln V is 0.51 eV and dE/dP is −6.4 meV per GPa.", "The least direct gap changes by −9 meV when squeezed and by +8 meV when stretched, so its dE/d ln V is 0.41 eV and its dE/dP is −5.1 meV per GPa.", "A slope of under 1 eV in the volume is within the method's error, so even its sign is unsure.", "The remaining notes are on the crystal's structure and ground state.", "At its size, the gap in r²SCAN is typically 20 to 40% too narrow, by our tests, and can be under half the real one."]}, "run_times": {"this_property": ["r²SCAN relaxation in a fixed cell, 7 runs (22 atoms, 108 k-points): from 19 s (3 steps) to 46 s (7 steps) on 16 vCPUs (AMD EPYC), summing to 3.9 min.", "r²SCAN single point with band energies, 3 runs (22 atoms, bands at 40 k-points): from 12 s to 15 s (both of those: 60 k-points) on 16 vCPUs (AMD EPYC), summing to 40 s.", "Together these used 73 vCPU-minutes."]}}